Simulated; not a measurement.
{"formula": "Li2V3O6", "space_group": "P1", "property": "refractive index and optical absorption", "method": {"name": "r²SCAN+U by independent particles, moved to HSE06's gap, without excitons, local fields, phonons or spin–orbit coupling", "program": "dft", "known_error": "We have no test on magnets, and in our tests on 54 other crystals with direct gaps over 1.2 eV, it missed the refractive index measured below the gap by 3% on average."}, "notes": ["HSE06 can hold up moments and open a false gap in a compound that is really a metal, as many with one d electron or a mixed valence are.", "The onsets share the error of HSE06's gap. In our tests on seven magnetic oxides of Ti or V, HSE06's gap was 0.9 to 2.2 eV wider than the measured one.", "The remaining notes are on the crystal's structure and ground state.", "In our tests on oxides, the gap in r²SCAN with a U missed measured ones by 0.5 eV on average, and was about as often too wide as too narrow.", "r²SCAN+U can choose the wrong magnetic order, or give one to a crystal that really has none.", "With a U, an order of the d orbitals can distort a crystal far more than it really does."], "caution": "Some of these results are doubtful; see the notes after them.", "structure": {"cell": {"a": 2.95, "b": 6.007, "c": 6.411, "alpha": 103.98, "beta": 103.19, "gamma": 90.1}, "sites": [["Li", "1a", 0, 0, 0], ["Li", "1a", 0.3202, 0.6354, 0.6527], ["V", "1a", 0.0133, 0.4698, 0.0104], ["V", "1a", 0.3427, 0.1673, 0.6432], ["V", "1a", 0.6527, 0.8202, 0.3279], ["O", "1a", 0.16, 0.037, 0.3254], ["O", "1a", 0.1627, 0.6034, 0.3284], ["O", "1a", 0.489, 0.2357, 0.9705], ["O", "1a", 0.5149, 0.7177, 0.0144], ["O", "1a", 0.84, 0.9201, 0.6399], ["O", "1a", 0.844, 0.4005, 0.6817]], "relaxed_in": "r²SCAN+U (U = 1 eV on V)", "starting_structure": "a calculated one from the Materials Project"}, "values": {"refractive_index_at_long_wavelengths": 2.33, "electronic_permittivity": 5.5, "refractive_index_at_589_nm": 3.54, "refractive_index_at_589_nm_by_polarisation": {"at 35° from b": 2.09, "nearly perpendicular to the bc plane": 3.01, "at 49° from c": 5.5}, "birefringence_at_long_wavelengths": 0.745, "birefringence_at_589_nm": 3.413, "abbe_number": null, "onset_of_direct_absorption_at_1_per_μm_eV": 2.09, "onset_above_band_gap_eV": 0.04, "onset_of_direct_absorption_at_10_per_μm_eV": 2.12, "direct_absorption_at_589_nm_per_μm": 6.5, "efficiency_of_an_ideal_solar_cell_0.5_μm_thick_by_direct_absorption_percent": 20.3}, "ground_state": {"method": "r²SCAN+U", "program": "dft", "energy_above_hull_meV_per_atom": 54, "magnetic_order": "antiferromagnetic"}, "notes_on_the_results": {"notes": ["Every transition is moved up by 1.19 eV, which makes the least direct gap 2.09 eV, as in HSE06. The band gap in HSE06 is 2.06 eV, and without phonons nothing is absorbed between the two.", "The transition across r²SCAN+U's least direct gap is weak: its Kane energy 2|p|²/m is 0.11 eV, as a mean over polarisations. No transition at that point up to 3.0 eV higher has a mean Kane energy of 1 eV. But absorption is strong just above that gap, so the transition across the least direct gap doesn't describe the edge.", "The polarisations' onsets lie close together: their spread, from where one reaches 1 per μm to where all do, is 0.05 eV.", "Up to 9 eV, the mean ε₂, smoothed by 0.1 eV, has peaks of 7.7 at 2.3 eV, 1.9 at 3.1 eV, 3.5 at 6.1 eV and 7.7 at 8.5 eV.", "Light of 589 nm lies above the direct gap, so the index there is the real part of a complex one, which we haven't tested and which can change fast with the wavelength. The mean index doesn't rise from 656 nm to 486, where it is 2.74 and 1.52, so it has no Abbe number.", "The mean indices, the absorption, its onsets and the efficiency are from n and k averaged over the three principal polarisations, whose permittivities are the eigenvalues of the complex tensor. The electronic permittivity is the mean of those eigenvalues in the static limit, and so needn't be the mean index squared. At 589 nm the three polarisations have indices of 2.09, 3.03 and 5.49, and coefficients 4πk/λ of 0.20, 1.2 and 18 per μm. The principal polarisations aren't all linear here, so their indices differ from those of linear ones, which give the birefringence. Where the polarisations differ much, a real film or powder can be far from their mean, depending on its grains' size and orientation.", "Sunlight (AM1.5G) offers 13.4 mA/cm² above the band gap of 2.06 eV, of which a film 500 nm thick on a mirror, with no reflection at its front, absorbs 12.5. With only the radiative loss of a perfect absorber with that gap, a film's efficiency would be 20.3%. That is as uncertain as the absorption near the edge.", "The shift exceeds the gap that it corrects, so the strength of the absorption near the edge is uncertain. Where that absorption is strong, the index is uncertain too, even at long wavelengths. In a magnet one shift for all transitions is crude, and those within an ion's own shell, which colour many such crystals, are missing.", "The remaining notes are on the crystal's structure and ground state.", "The crystal's structure is within 0.1 Å of space group C2.", "The crystal's relaxation began in space group C2/m with 11 atoms in the primitive cell, and didn't keep that symmetry.", "Against the structure on which the magnetic orders were first compared, the lowest one's relaxation strains the crystal by up to 1.5% and shifts atoms by up to 0.06 Å."]}, "run_times": {"this_property": ["HSE06 single point with band energies (22 atoms, 36 k-points, bands at 6 k-points, spin-polarised): 67 s on 16 vCPUs (Intel Xeon).", "r²SCAN+U single point with independent-particle optics (22 atoms, 240 k-points, 164 bands, k·p interpolation between the k-points, spin-polarised): 4.0 min on 16 vCPUs (Intel Xeon).", "r²SCAN+U single point with independent-particle optics (22 atoms, 240 k-points, 1 k-point for the optics, 57 empty bands, spin-polarised): 2.0 min on 16 vCPUs (AMD EPYC).", "Together these used 1.9 vCPU-hours."]}}